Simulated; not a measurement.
{"film": "amorphous Ga₂O₃", "defect": "an oxygen vacancy", "method": "Plane-wave PAW DFT in VASP 6.6.1, with the potentials In_d, Ga_d_GW, Zn, O and H, at 450 eV, in a periodic amorphous cell of about 72 metal atoms, made self-consistent at the one k-point (¼, ¼, ¼). Each run begins with a rough one in PBEsol, which in a charged cell gives a BRMIX warning, as it starts from neutral atoms. Every run is a single point at a structure that r²SCAN relaxed in our DFT code, in a cell that a learned potential had quenched. A defect's structure is a minimum from a search about one site. It needn't be the lowest there, nor its charge the stable one. The cell has one defect for about 100 O, and a uniform background cancels any charge. Its O are matched to the perfect film's by the least movement, which also names any vacant site, and a distance from the defect is from the nearest of that site and its H. The O K edge is the absorption of X-rays by one O's 1s electron, in the dipole approximation, as the mean of three polarisations. The cell is made self-consistent, without spin, with a whole 1s electron or half of one taken from that O and from the cell, in the meta-GGA r²SCAN or LAK. With that density held, the empty levels are found at four special k-points. A line's energy is its level, plus the cost in total energy of the whole hole in the same functional, plus one constant for each method, which puts crystalline ZnO's highest peak at 537.6 eV, the median of seven published spectra, which span 1.1 eV. Lines are Gaussians, 1 eV wide at half height, and there are no vibrations or excitations of a second electron. Everything is for 528 to 548 eV. The edge is where the cross-section first reaches 0.25 Mb, the mean energy is weighted by it, and a peak is a maximum that stands out by 3% of the highest. An initial-state shift is the depth of r²SCAN's 1s level with no hole, less the mean in the perfect cell. For that, the levels of the half of the atoms that lie furthest from the defect are aligned with the perfect cell's. The O is the hydroxyl's, or at a vacancy the one within 4 Å whose level the vacancy changes most, up or down. It's compared with the O at the same site of the perfect film. A film's spectrum would be the mean over all its O. The initial-state shifts aren't corrected for the charged defect's periodic images or background. In, Ga and Zn count as bonded to O within 2.65, 2.35 and 2.5 Å, and to H within 2.45, 2.2 and 2.25, and H to O within 1.3.", "film's_making": "The film is modelled by 8 cubic, periodic and stoichiometric cells of 180 atoms, with no surface and no hydrogen of their own. A learned potential cooled each from a melt, at 10 K/ps from 1,900 to 700 K, at no pressure. r²SCAN relaxed the cells to zero pressure, though a cube keeps a shear stress of about 1 GPa, and aged them: it put a vacancy (neutral, and +2) or a proton at each O, or a hydride beside each metal atom, relaxed, undid that and relaxed again, and kept any form that was over 0.04 eV lower with no O–O or metal–metal bond. A wider search can still find lower ones. A sputtered or ALD film isn't made so, and its structure may differ.", "known_errors": "At three sites in r²SCAN with a whole hole, a 3×3×3 mesh in place of the four k-points changed the cross-section by 1% on average, and moved the edge and peaks by at most 0.1 eV, though a faint peak can come or go. No larger cell was tried, and no second code has repeated a spectrum.", "lab_check": "Six measured peaks of crystalline β-Ga₂O₃, In₂O₃ and Mg(OH)₂ were compared with our nearest ones. On the scale that we had fixed beforehand, from the highest peaks of ZnO and MgO, r²SCAN's with a whole hole were 1.0 eV off on average, or 30% of the peaks' spacing, which misses our bar of 15%. That matched different peaks of MgO, so after seeing the spectra we set the scale here on ZnO alone. On it the miss is 0.5 eV (15%) with a whole hole in either functional, which is no fresh test. Half a hole does as well on the oxides, but gives no separate first peak in the hydroxide. The heights weren't checked, and we found no measured spectrum of a film like these or of a defect.", "series": "O K edges: oxygen vacancies in amorphous Ga₂O₃", "cell": {"name": "cell 7, site 75", "atoms_with_no_defect": "Ga72 O108", "side_Å": 12.8, "film's_density_g/cm³": 5.26}, "charge": "+2", "metals_about_the_vacant_site_in_the_perfect_film": "Ga2", "atoms_within_4_Å_of_the_defect_or_described_below,_by_their_numbers_in_this_cell,_xyz_in_Å": "the vacant site: 0.00 0.00 0.00; O 72: -0.34 -1.59 1.88; Ga 36: -0.07 -1.18 -2.23; O 156: -0.85 -2.38 -0.99; O 95: -0.83 0.48 -2.57; O 155: 1.73 -1.03 -1.93; Ga 26: 2.70 -1.08 -0.35; O 160: 0.84 1.28 2.68; O 128: -1.58 2.43 1.10; Ga 33: -0.93 1.60 2.55; O 78: 3.08 0.56 0.41; O 148: 1.87 -2.60 0.23; O 140: -3.17 -0.76 -0.74; Ga 15: 1.25 -2.42 1.98; Ga 68: -2.59 -2.46 -0.33; O 83: 2.38 -1.03 2.52; Ga 55: 0.44 -3.61 -0.43; O 119: -2.17 0.28 2.97; Ga 52: -2.72 0.37 -2.50; Ga 67: 2.99 2.26 -0.41; Ga 54: -1.16 -1.22 3.39; O 103: 1.92 3.20 0.79; Ga 29: -3.23 2.27 0.40", "about_this_form": ["The film doesn't go back once this defect is undone, so its changes include a lasting rearrangement."], "O": "atom 155", "is": "the most changed O within 4 Å", "neighbours_(and_how_many_O_each_metal_has)": "Ga at 1.83 Å (4 O), Ga at 1.85 Å (4 O), Ga at 1.86 Å (5 O)", "from_the_defect_Å": 2.79, "in_the_perfect_film": "Ga at 1.82 Å (5 O), Ga at 1.82 Å (4 O), Ga at 1.93 Å (5 O)", "moved_from_there_Å": 0.17, "initial-state_shift_in_r²SCAN_eV": 0.92, "of_which_the_change_from_the_perfect_film_eV": 0.87, "absorption_in_the_perfect_film": {"cross-section_in_Mb_at_every_0.5_eV_from_528_eV": {"r²SCAN, whole hole": "0.00 0.00 0.00 0.00 0.00 0.00 0.00 0.00 0.02 0.08 0.18 0.41 0.77 1.03 1.01 0.97 0.91 0.88 0.82 0.80 0.87 0.87 0.78 0.75 0.76 0.74 0.71 0.63 0.51 0.42 0.40 0.43 0.44 0.40 0.36 0.32 0.31 0.33 0.36 0.37 0.38", "r²SCAN, half a hole": "0.00 0.00 0.00 0.00 0.00 0.00 0.00 0.01 0.04 0.09 0.16 0.29 0.51 0.76 0.90 0.94 0.93 0.93 0.84 0.86 0.98 1.05 0.97 0.91 0.91 0.93 0.94 0.86 0.71 0.63 0.62 0.61 0.56 0.50 0.41 0.37 0.38 0.41 0.42 0.43 0.44", "LAK, whole hole": "0.00 0.00 0.00 0.00 0.00 0.00 0.00 0.01 0.03 0.08 0.20 0.45 0.82 1.00 0.93 0.93 0.90 0.86 0.80 0.78 0.82 0.80 0.75 0.73 0.74 0.72 0.69 0.61 0.49 0.41 0.40 0.43 0.43 0.39 0.36 0.33 0.31 0.32 0.35 0.36 0.38"}, "peaks_in_eV_(and_Mb)": {"r²SCAN, whole hole": "534.6 (1.04), 538.2 (0.88), 543.8 (0.45)", "r²SCAN, half a hole": "535.4 (0.94), 538.4 (1.05), 540.8 (0.94)", "LAK, whole hole": "534.5 (1.00), 538.1 (0.82), 543.7 (0.44)"}, "edge_eV": {"r²SCAN, whole hole": 533.19, "r²SCAN, half a hole": 533.36, "LAK, whole hole": 533.12}, "mean_energy_eV": {"r²SCAN, whole hole": 539.21, "r²SCAN, half a hole": 539.74, "LAK, whole hole": 539.19}}, "absorption_with_the_defect": {"cross-section_in_Mb_at_every_0.5_eV_from_528_eV": {"r²SCAN, whole hole": "0.00 0.00 0.00 0.00 0.00 0.00 0.00 0.00 0.01 0.03 0.10 0.27 0.64 1.17 1.52 1.37 1.08 0.84 0.89 0.98 0.73 0.57 0.55 0.51 0.51 0.59 0.71 0.73 0.60 0.53 0.52 0.47 0.41 0.37 0.33 0.29 0.27 0.27 0.27 0.30 0.34", "r²SCAN, half a hole": "0.00 0.00 0.00 0.00 0.00 0.00 0.00 0.00 0.01 0.04 0.11 0.21 0.39 0.65 1.02 1.34 1.35 1.03 1.07 1.23 1.06 0.84 0.68 0.61 0.62 0.68 0.81 0.85 0.77 0.76 0.74 0.65 0.56 0.47 0.39 0.35 0.33 0.31 0.32 0.37 0.41", "LAK, whole hole": "0.00 0.00 0.00 0.00 0.00 0.00 0.00 0.00 0.01 0.05 0.12 0.31 0.73 1.30 1.48 1.22 0.97 0.78 0.87 0.94 0.69 0.56 0.53 0.50 0.50 0.57 0.67 0.68 0.56 0.51 0.50 0.45 0.39 0.35 0.31 0.28 0.28 0.28 0.28 0.30 0.34"}, "peaks_in_eV_(and_Mb)": {"r²SCAN, whole hole": "535.0 (1.52), 537.4 (1.00), 541.3 (0.74)", "r²SCAN, half a hole": "535.7 (1.40), 537.5 (1.23), 541.3 (0.86)", "LAK, whole hole": "534.9 (1.50), 537.3 (0.96), 541.3 (0.69)"}, "edge_eV": {"r²SCAN, whole hole": 533.46, "r²SCAN, half a hole": 533.62, "LAK, whole hole": 533.39}, "mean_energy_eV": {"r²SCAN, whole hole": 538.98, "r²SCAN, half a hole": 539.53, "LAK, whole hole": 538.93}}, "change_from_the_perfect_film_eV": {"edge": {"r²SCAN, whole hole": 0.27, "r²SCAN, half a hole": 0.26, "LAK, whole hole": 0.27}, "mean energy": {"r²SCAN, whole hole": -0.23, "r²SCAN, half a hole": -0.21, "LAK, whole hole": -0.26}}, "run_times": ["r²SCAN ground state, with core levels and field gradients, in VASP, 2 runs (179 to 180 atoms): 660 to 1,113 s each on 16 vCPUs (AMD EPYC).", "r²SCAN single point with a core hole, and its absorption at that density, in VASP, 2 runs (179 to 180 atoms): 2,094 to 2,337 s each on 16 vCPUs (Intel Xeon).", "r²SCAN single point with half a core hole, and its absorption at that density, in VASP, 2 runs (179 to 180 atoms): 1,707 to 3,031 s each on 16 vCPUs (AMD EPYC).", "LAK single point with a core hole, and its absorption at that density, in VASP, 2 runs (179 to 180 atoms): 2,357 to 2,402 s each on 16 vCPUs (AMD EPYC, Intel Xeon).", "LAK ground state, with core levels and field gradients, in VASP, 2 runs (179 to 180 atoms): 530 to 847 s each on 16 vCPUs (AMD EPYC, Intel Xeon)."]}